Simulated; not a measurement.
{"formula": "AcBr3", "space_group": "P6_3/m", "property": "Seebeck coefficient against doping and temperature", "of": {"carriers": "holes"}, "method": {"name": "Boltzmann equation at a constant relaxation time, on HSE06's bands with spin–orbit coupling, as our own script fitted them to its levels and r²SCAN's", "program": "The DFT code and BoltzTraP2 26.3.1", "known_error": "In our only tests with gaps over 1 eV in r²SCAN, on three oxides and TiCoSb, whose gaps reach 2.2 eV, it fell short of all 14 measured coefficients, typically by a third."}, "notes": ["BoltzTraP2 interpolated the bands from 61 k-points that symmetry leaves distinct, and misses further points near the edges by about 3 meV.", "Each mass is that of one parabolic band with as many holes and the same conductivity or Seebeck coefficient.", "The values without an axis are for grains of all orientations side by side.", "While one sign of carrier conducts, the coefficient depends on how the relaxation time changes with energy, and not on its length. The second set of values has scattering in proportion to the density of states, which in doped crystals missed measurements by more, nearly always falling short, and sometimes had the wrong sign.", "The highest power factor is sought among the dopings of 10¹⁷ to 10²¹ per cm³ that give the coefficient the carriers' own sign, and leave the Fermi level within 0.5 eV of the gap.", "Doping only moves the Fermi level in the static crystal's bands, which is crude at 10²¹ per cm³. Phonon drag and polarons are left out, and whether the crystal can be so doped or so heated isn't calculated.", "The remaining notes are on the crystal's structure and ground state.", "The gap of a halide in r²SCAN+rVV10 is typically 25 to 35% too narrow, by our tests.", "With spin–orbit coupling a gap in r²SCAN+rVV10 is usually too narrow, so it needn't be nearer the real one than the gap without."], "caution": "The crystal's structure or ground state is in some doubt; see the notes after the results.", "values": {"net_doping_per_cm3": [1e+18, 1e+19, 1e+20, 1e+21], "seebeck_coefficient_microvolt_per_K": {"300 K": [614, 416, 225, 75], "600 K": [702, 504, 307, 125], "900 K": [746, 548, 350, 159]}, "seebeck_coefficient_with_scattering_by_density_of_states_microvolt_per_K": {"300 K": [547, 350, 167, 32], "600 K": [643, 445, 250, 81], "900 K": [698, 500, 303, 122]}, "seebeck_coefficient_by_axis_microvolt_per_K": {"a": {"300 K": [616, 418, 227, 74], "600 K": [698, 500, 303, 115], "900 K": [736, 538, 340, 145]}, "c": {"300 K": [611, 413, 222, 77], "600 K": [708, 510, 314, 139], "900 K": [760, 562, 364, 177]}}, "conductivity_over_relaxation_time_1e18_per_ohm_m_s": {"300 K": [0.017, 0.17, 1.7, 14], "600 K": [0.014, 0.14, 1.4, 12], "900 K": [0.011, 0.11, 1.1, 9.6]}, "conductivity_over_relaxation_time_by_axis_1e18_per_ohm_m_s": {"a": {"300 K": [0.015, 0.15, 1.5, 13], "600 K": [0.012, 0.12, 1.2, 10], "900 K": [0.0096, 0.096, 0.94, 8.0]}, "c": {"300 K": [0.021, 0.21, 2.0, 16], "600 K": [0.017, 0.17, 1.7, 15], "900 K": [0.014, 0.14, 1.4, 13]}}, "fermi_level_below_the_valence_band_top_eV": {"300 K": [-0.12, -0.06, 0.01, 0.13], "600 K": [-0.3, -0.18, -0.05, 0.1], "900 K": [-0.5, -0.32, -0.14, 0.06]}, "conductivity_mass_in_electron_masses": {"300 K": [1.7, 1.7, 1.7, 2.0], "600 K": [2.0, 2.0, 2.1, 2.4], "900 K": [2.5, 2.5, 2.6, 2.9]}, "seebeck_mass_in_electron_masses": {"300 K": [2.5, 2.5, 2.6, 2.6], "600 K": [2.5, 2.5, 2.5, 2.4], "900 K": [2.4, 2.4, 2.4, 2.2]}, "highest_power_factor_over_relaxation_time_1e10_W_per_m_K2_s": {"300 K": 10, "600 K": 20, "900 K": 25}, "doping_at_that_power_factor_per_cm3": {"300 K": 3e+20, "600 K": 5e+20, "900 K": 7e+20}, "seebeck_coefficient_at_that_power_factor_microvolt_per_K": {"300 K": 142, "600 K": 171, "900 K": 184}, "gap_of_these_bands_eV": 4.94}, "structure": {"cell": {"a": 8.08, "c": 4.707}, "sites": [["Ac", "2c", "1/3", "2/3", 0.25], ["Br", "6h", 0.3826, 0.0857, 0.25]], "relaxed_in": "r²SCAN+rVV10", "starting_structure": "a measured one from the Crystallography Open Database"}, "ground_state": {"method": "r²SCAN+rVV10", "program": "dft", "energy_above_hull_meV_per_atom": 0, "magnetic_order": "none"}, "notes_on_the_results": {"notes": ["The bands are r²SCAN's, corrected by a fit to HSE06's own levels at 51 k-points. Near the edges the fit misses a point that is left out of it by about 2 meV, on average.", "The bands have a gap of 4.94 eV, against a gap of 4.39 eV in r²SCAN with spin–orbit coupling. HSE06 places f bands only roughly, so these results would be unreliable if the narrow f bands of Ac lay near a band edge, which this calculation doesn't tell.", "Within 0.3 eV of their top, the valence bands have maxima at Γ (one valley, shared by 2 bands).", "The remaining notes are on the crystal's structure and ground state.", "Only estimates put some other structures of this formula higher, so one may still be lower. They rest partly on a stored DFT result in the DFT code's r²SCAN+D4, shifted by a fit to the scale of the DFT code's r²SCAN+rVV10, and partly on a structure that a learned potential relaxed, and DFT didn't."]}, "run_times": {"this_property": ["r²SCAN single point, 2 runs (8 atoms): 6 s (45 k-points) and 11 s (200 k-points) on 4 vCPUs (AMD EPYC).", "r²SCAN single point with band energies, 2 runs (8 atoms, 45 k-points): 9 s (bands at 10 k-points) and 15 s (bands at 57 k-points) on 4 vCPUs (AMD EPYC).", "r²SCAN+SOC single point with band energies, 3 runs (8 atoms, 45 k-points): from 31 s (bands at 25 k-points) to 76 s (bands at 48 k-points) on 16 vCPUs (Intel Xeon), summing to 2.4 min.", "r²SCAN+SOC single point with band energies (8 atoms, 45 k-points, bands at 6 k-points): 80 s on 4 vCPUs (Intel Xeon).", "Gaussian-process model of a hybrid's correction to the bands, 3 runs: 1 to 2 s each on 4 vCPUs, summing to 5 s.", "HSE06+SOC single point with band energies, 2 runs (8 atoms, 16 k-points, light settings): 19 min (bands at 25 k-points) and 23 min (bands at 20 k-points) on 32 vCPUs (Intel Xeon).", "BoltzTraP2, band interpolation and Boltzmann transport (8 atoms, 12 bands, 61 irreducible k-points): 5 s on 4 vCPUs (Intel Xeon).", "BoltzTraP2, band interpolation and search for valleys (8 atoms, 12 bands, 61 irreducible k-points): 2 s on 4 vCPUs (Intel Xeon).", "Together these used 23 vCPU-hours."]}}